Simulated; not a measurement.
{"formula": "Pd3Au3Al2", "space_group": "P-62m", "property": "optical response and colour of a metal", "method": {"name": "r²SCAN", "program": "dft", "known_error": "In our tests on 21 metals, its reflectance near 633 nm missed the measured one by 4 percentage points in the median, but by 19 to 28 in copper, TiN and AuAl₂, and in an earlier test by 38 in VN."}, "notes": ["The spectrum is that of independent particles, without local fields or spin–orbit coupling. The free electrons' damping isn't calculated, but taken as 0.1 eV. The transitions between bands are smeared by 0.1 eV, and their lifetimes, which would smooth peaks and dips, are left out.", "A reflectance is a flat surface's at normal incidence, and the colour is that of its mirror reflection in daylight. They and ε are means over polarisations. The film is free-standing and has that mean ε, and the sunlight is AM1.5G. The sphere is far smaller than the wavelength, and a value for a range is a mean over photon energy. The dip is the lowest clear local minimum from 390 to 750 nm, and its place is only rough.", "r²SCAN puts the filled d bands of Au too high, so any transitions from them begin too low, in a true metal by some tenths of an eV.", "The lowest plasmon is taken as the first energy at which ε₁ rises through zero with an ε₂ under 2, or under 5 if that zero is sharp."], "values": {"unscreened_plasma_energy_of_free_electrons_eV": 6.23, "least_unscreened_plasma_energy_over_polarisations_eV": 5.86, "polarisation_of_plasmon_and_onset": "none, as they are those of the mean ε", "lowest_plasmon_eV": null, "interband_onset_eV": null, "reflectance_percent": {"450 nm": 46, "550 nm": 47, "633 nm": 59, "650 nm": 63}, "permittivity_at_633_nm": {"ε1": -6.5, "ε2": 8.9}, "dip_in_reflectance": {"wavelength_nm": 480, "reflectance_percent": 43}, "interband_ε2": {"0.5 eV": 69, "0.75 eV": 46, "1 eV": 22, "1.25 eV": 14, "1.5 eV": 13, "2 eV": 8.4, "3 eV": 10, "5 eV": 5.7}, "plasmonic_quality_−ε1/ε2_at_633_nm": 0.73, "colour_CIELAB": {"L*": 75, "a*": 8, "b*": 4, "C*": 9}, "sunlight_absorbed_by_an_opaque_piece_percent": 34, "daylight_through_a_10_nm_film_percent": 42, "width_of_hyperbolic_range_eV": 0.0, "absorption_of_a_small_sphere_in_water_um2_per_um3": {"400 to 700 nm": 25, "700 to 1350 nm": 4.8}, "mean_interband_ε2_from_800_to_2500_nm": 31}, "structure": {"cell": {"a": 6.964, "c": 2.989}, "sites": [["Pd", "3f", 0.4001, 0, 0], ["Au", "3g", 0.7596, 0, 0.5], ["Al", "2d", "1/3", "2/3", 0.5]], "relaxed_in": "r²SCAN", "starting_structure": "a calculated one from the Alexandria database"}, "ground_state": {"method": "r²SCAN", "program": "dft", "energy_above_hull_meV_per_atom": 51, "magnetic_order": "none"}, "notes_on_the_results": {"notes": ["The free electrons' plasma energy is 6.23 eV (6.4 across c and 5.9 along c). The mean ε₁ first rises through zero at 2.52 eV, but with an ε₂ of 10 that is too damped to count as a plasmon. The mean ε has no plasmon up to 24 eV.", "Up to 8 eV, the mean ε₂ of the transitions between bands has a local peak of 12 at 2.8 eV. It is already over 1 at 0.3 eV, the lowest energy that is looked at, so no onset is given.", "At 633 nm, by axis, ε is −5.2 + 8.7i across c and −9.0 + 9.3i along c. Depending on the polarisation, it reflects 56% across c and 66% along c, a contrast of 10 points.", "The absorption of a small sphere of it in water has no strong, clear peak between 0.5 and 5 eV, but rises to 64 μm² per μm³ by 5 eV. The sphere's plasmon needs ε₁ near −3.5 and a small ε₂.", "From 3.34 eV to 5.03 eV, ε₁ is negative for one polarisation and positive for another, and that is the widest of several such stretches. But to count as hyperbolic it has to be larger in size than ε₂ in both, and no such range is 0.05 eV wide. Within that stretch it comes nearest at 4.35 eV, where ε is −1.3 + 6.3i across c and 1.2 + 5.7i along c."]}, "run_times": {"this_property": ["r²SCAN single point with independent-particle optics (8 atoms, 735 k-points, 115 bands, k·p interpolation between the k-points): 1.9 min on 4 vCPUs (AMD EPYC)."]}}